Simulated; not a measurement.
{"series": "Responses to fields and strains: Hf0.5Zr0.5O2 with 2n La on cation sites and n anion vacancies, in a cell of 32 formula units, as a (111) film at +2% strain", "what_changes": "the number n", "about": "These values are gathered from the members' own records, and the series may have further members that aren't given here. A pair of members is compared in the methods that have both. The methods disagree on it if two put it in opposite orders, each by more than any stated margin, and it's otherwise too close to tell if one is within that margin. Signs are counted likewise. A percentage is null where the mean size is within the margin. Agreement between methods doesn't show that they're right.", "quantities": [{"quantity": "the polar phase's static permittivity normal to the film", "methods_and_checks": ["DFT, for one domain at 0 K, from structures that the learned potential PET-MAD proposed. Each functional has its own relaxations. Against measurements, the static permittivity of stress-free cells in r²SCAN+rVV10 had errors of −31 to +145% (8 values) in HfO2 and its alloys and −11 to +27% (6 values) in ZrO2 and its alloys."], "members": [{"member": "n = 0 (Hf16Zr16O64)", "r²SCAN+rVV10": 23.8, "r²SCAN": 24.7, "PBEsol": 25.2, "LDA": 23.6}, {"member": "n = 1 (Hf15Zr15La2O63)", "r²SCAN+rVV10": 26.2, "r²SCAN": 27.0, "PBEsol": 27.6, "LDA": 26.2}, {"member": "n = 2 (Hf14Zr14La4O62)", "note": "In every method the polar cell lies 28 to 30% of the way from the pure phase to the tetragonal phase, so its piezoelectric constants can be far from an undistorted one's. The polar phase's ions don't respond linearly to fields of ±1 MV/cm in r²SCAN+rVV10, so its linear values may hold only for much smaller ones.", "r²SCAN+rVV10": 27.7, "PBEsol": 28.6, "LDA": 26.2}], "agreement": {"margin": 0.3, "all methods": {"on_each_member's_sign": {"agree": 3, "disagree": 0}, "on_each_pair's_order": {"agree": 2, "disagree": 0, "too_close_to_tell": 1}}, "PBEsol against r²SCAN+rVV10": {"on_each_member's_sign": {"agree": 3, "disagree": 0}, "on_each_pair's_order": {"agree": 3, "disagree": 0}, "mean_difference": 1.23, "mean_absolute_difference_as_percent_of_the_mean_size": 4.8, "mean_absolute_difference_in_changes_between_members_as_percent_of_their_mean_size": 12.8}, "LDA against r²SCAN+rVV10": {"on_each_member's_sign": {"agree": 3, "disagree": 0}, "on_each_pair's_order": {"agree": 2, "disagree": 0, "too_close_to_tell": 1}, "mean_difference": -0.567, "mean_absolute_difference_as_percent_of_the_mean_size": 2.2, "mean_absolute_difference_in_changes_between_members_as_percent_of_their_mean_size": 38.5}, "r²SCAN against r²SCAN+rVV10": {"on_each_member's_sign": {"agree": 2, "disagree": 0}, "on_each_pair's_order": {"agree": 1, "disagree": 0}, "mean_difference": 0.85, "mean_absolute_difference_as_percent_of_the_mean_size": 3.4, "mean_absolute_difference_in_changes_between_members_as_percent_of_their_mean_size": 4.2}}}, {"quantity": "the polar phase's e33, in C/m²", "methods_and_checks": ["DFT, for one domain at 0 K, from structures that the learned potential PET-MAD proposed. Each functional has its own relaxations. Signs are for an axis along the polarisation, as counted from the fluorite structure. This quantity wasn't checked against measurements in HfO2 or ZrO2."], "members": [{"member": "n = 0 (Hf16Zr16O64)", "r²SCAN+rVV10": -1.49, "r²SCAN": -1.49, "PBEsol": -1.42, "LDA": -1.47}, {"member": "n = 1 (Hf15Zr15La2O63)", "r²SCAN+rVV10": -1.45, "r²SCAN": -1.6, "PBEsol": -1.48, "LDA": -1.49}, {"member": "n = 2 (Hf14Zr14La4O62)", "note": "In every method the polar cell lies 28 to 30% of the way from the pure phase to the tetragonal phase, so its piezoelectric constants can be far from an undistorted one's. The polar phase's ions don't respond linearly to fields of ±1 MV/cm in r²SCAN+rVV10, so its linear values may hold only for much smaller ones.", "PBEsol": -0.65, "LDA": -0.37}]}, {"quantity": "the polar phase's d33 with its plane clamped, in pm/V", "methods_and_checks": ["DFT, for one domain at 0 K, from structures that the learned potential PET-MAD proposed. Each functional has its own relaxations. Signs are for an axis along the polarisation, as counted from the fluorite structure. This quantity wasn't checked against measurements in HfO2 or ZrO2."], "members": [{"member": "n = 0 (Hf16Zr16O64)", "r²SCAN+rVV10": -1.32, "r²SCAN": -1.55, "PBEsol": -1.1, "LDA": -0.76}, {"member": "n = 1 (Hf15Zr15La2O63)", "r²SCAN+rVV10": -2.16, "r²SCAN": -1.98, "PBEsol": -1.13, "LDA": -0.58}, {"member": "n = 2 (Hf14Zr14La4O62)", "note": "In every method the polar cell lies 28 to 30% of the way from the pure phase to the tetragonal phase, so its piezoelectric constants can be far from an undistorted one's. The polar phase's ions don't respond linearly to fields of ±1 MV/cm in r²SCAN+rVV10, so its linear values may hold only for much smaller ones.", "PBEsol": 0.28, "LDA": 1.1}]}, {"quantity": "the monoclinic phase's static permittivity normal to the film, with its long axis (when stress-free) at about 55° to the film's normal, its twofold axis at about 55° to the film's normal and the normal within its obtuse angle", "methods_and_checks": ["DFT, for one domain at 0 K, from structures that the learned potential PET-MAD proposed. Each functional has its own relaxations. Against measurements, the static permittivity of stress-free cells in r²SCAN+rVV10 had errors of −31 to +145% (8 values) in HfO2 and its alloys and −11 to +27% (6 values) in ZrO2 and its alloys."], "members": [{"member": "n = 0 (Hf16Zr16O64)", "r²SCAN+rVV10": 20.5, "r²SCAN": 20.9, "PBEsol": 21.3, "LDA": 20.2}, {"member": "n = 1 (Hf15Zr15La2O63)", "r²SCAN+rVV10": 21.0, "r²SCAN": 21.4, "PBEsol": 21.8, "LDA": 20.6}, {"member": "n = 2 (Hf14Zr14La4O62)", "r²SCAN+rVV10": 21.3, "r²SCAN": 21.7, "PBEsol": 22.0, "LDA": 20.8}], "agreement": {"margin": 0.2, "all methods": {"on_each_member's_sign": {"agree": 3, "disagree": 0}, "on_each_pair's_order": {"agree": 2, "disagree": 0, "too_close_to_tell": 1}}, "r²SCAN against r²SCAN+rVV10": {"on_each_member's_sign": {"agree": 3, "disagree": 0}, "on_each_pair's_order": {"agree": 3, "disagree": 0}, "mean_difference": 0.4, "mean_absolute_difference_as_percent_of_the_mean_size": 1.9, "mean_absolute_difference_in_changes_between_members_as_percent_of_their_mean_size": 0.0}, "PBEsol against r²SCAN+rVV10": {"on_each_member's_sign": {"agree": 3, "disagree": 0}, "on_each_pair's_order": {"agree": 2, "disagree": 0, "too_close_to_tell": 1}, "mean_difference": 0.767, "mean_absolute_difference_as_percent_of_the_mean_size": 3.7, "mean_absolute_difference_in_changes_between_members_as_percent_of_their_mean_size": 12.5}, "LDA against r²SCAN+rVV10": {"on_each_member's_sign": {"agree": 3, "disagree": 0}, "on_each_pair's_order": {"agree": 2, "disagree": 0, "too_close_to_tell": 1}, "mean_difference": -0.4, "mean_absolute_difference_as_percent_of_the_mean_size": 1.9, "mean_absolute_difference_in_changes_between_members_as_percent_of_their_mean_size": 25.0}}}, {"quantity": "the tetragonal phase's static permittivity normal to the film, with its fourfold axis at about 55° to the film's normal", "methods_and_checks": ["DFT, for one domain at 0 K, from structures that the learned potential PET-MAD proposed. Each functional has its own relaxations. Against measurements, the static permittivity of stress-free cells in r²SCAN+rVV10 had errors of −31 to +145% (8 values) in HfO2 and its alloys and −11 to +27% (6 values) in ZrO2 and its alloys."], "members": [{"member": "n = 1 (Hf15Zr15La2O63)", "note": "In every method the tetragonal cell has distorted with the cell's own period, and only 15% of the Hf and Zr that could have eight bonds keep them. That can halve its permittivity.", "r²SCAN+rVV10": 34.0, "PBEsol": 29.4}, {"member": "n = 2 (Hf14Zr14La4O62)", "note": "In every method the tetragonal cell has distorted with the cell's own period, and only 33 to 43% of the Hf and Zr that could have eight bonds keep them. That can halve its permittivity.", "r²SCAN+rVV10": 29.4, "r²SCAN": 41.3, "PBEsol": 29.5, "LDA": 27.8}], "agreement": {"margin": 0.3, "all methods": {"on_each_member's_sign": {"agree": 2, "disagree": 0}, "on_each_pair's_order": {"agree": 0, "disagree": 0, "too_close_to_tell": 1}}, "PBEsol against r²SCAN+rVV10": {"on_each_member's_sign": {"agree": 2, "disagree": 0}, "on_each_pair's_order": {"agree": 0, "disagree": 0, "too_close_to_tell": 1}, "mean_difference": -2.25, "mean_absolute_difference_as_percent_of_the_mean_size": 7.4, "mean_absolute_difference_in_changes_between_members_as_percent_of_their_mean_size": 102.2}}}]}